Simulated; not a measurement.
{"formula": "Nb2V3Si4", "space_group": "P2_1/c", "property": "orbital make-up of the electronic states", "method": {"name": "r²SCAN, with Löwdin's projections of the states", "program": "our DFT code", "known_error": "In our tests on 61 crystals, our DFT code and VASP agreed within 0.05 eV on a centre and 1 point on a share nine times in ten, but another choice of orbitals often changes a share by 10 to 60% of itself, and typically moves a centre by 0.1 eV, or by 0.3 for an early metal's d and 0.7 for a metal's p."}, "notes": ["Our DFT code projects the states on free atoms' orbitals, made orthogonal by Löwdin's method, and our own script averages over energy, so counts and shares are approximate.", "A shell's centre is the mean energy of the middle 80% of its filled states, over all its element's atoms, and its marks are the means around their 10% and 90% points. Its count includes its share of the bonds, so a formally empty shell has one too.", "Energies are from the Fermi level, and states are counted down to −17 eV. A shell may have gaps between its marks, so its centre is a mean and needn't be a level. Weight in a distant band can pull a mark far out, and the centre too.", "Densities of states are of both spins, and are converged to about 5%, except beside narrow peaks and in dips. Those at the Fermi level are averaged over about 0.1 eV, so beside a steep edge they take in its tail.", "The rest of the states lies in shells that aren't named, such as most elements' outer s, or in no orbital, as between the atoms. Most metals' empty p shells aren't projected on, so their neighbours' counts and shares take in part of that weight."], "caution": "The crystal's structure or ground state is in some doubt; see the notes after the results.", "values": {"filled_shells": {"Nb 4d": {"electrons_per_atom": 4.5, "centre_eV": -3.12, "lower_mark_eV": -7.0, "upper_mark_eV": -0.9}, "V 3d": {"electrons_per_atom": 4.1, "centre_eV": -2.33, "lower_mark_eV": -5.3, "upper_mark_eV": -0.4}, "Si 3p": {"electrons_per_atom": 2.9, "centre_eV": -4.25, "lower_mark_eV": -7.5, "upper_mark_eV": -2.4}}, "states_at_the_fermi_level_per_eV_per_atom": 0.69, "mean_states_per_eV_per_atom_in_ranges_from_the_fermi_level": {"−1.5 to 0 eV": 0.42, "−0.3 to 0 eV": 0.6, "0 to 0.3 eV": 0.77, "0 to 1.5 eV": 0.99}, "shares_at_the_fermi_level_percent": {"V 3d": 63, "Nb 4d": 26, "Si 3p": 5, "the rest": 5}, "states_at_the_fermi_level_per_eV_per_atom_of_its_element": {"Nb 4d": 0.81, "V 3d": 1.3, "Si 3p": 0.085}}, "structure": {"cell": {"a": 6.459, "b": 6.471, "c": 6.372, "beta": 109.54}, "sites": [["Nb", "4e", 0.3098, 0.1706, 0.44], ["V", "2a", 0, 0, 0], ["V", "4e", 0.2479, 0.6724, 0.2539], ["Si", "4e", 0.005, 0.1295, 0.6318], ["Si", "4e", 0.4234, 0.5407, 0.6458]], "relaxed_in": "r²SCAN", "starting_structure": "a calculated one from the Alexandria database"}, "ground_state": {"method": "r²SCAN", "program": "our DFT code", "energy_above_hull_meV_per_atom": 0, "magnetic_order": "antiferromagnetic", "kind_of_order_is_decided_in_this_method": false}, "notes_on_the_results": {"notes": ["Within 1.5 eV of the Fermi level the density of states, per eV and atom and averaged over about 0.1 eV, is highest (1.13) at +0.60 eV. Within 1.5 eV of the Fermi level it is lowest (0.19) at −0.75 eV.", "The remaining notes are on the crystal's structure and ground state.", "The magnetic order is undecided, since the lowest states are too close to rank with confidence. Only some starts reach its moments, and DFT often gives such a metal moments that the real one lacks, so this one's may not be real."]}, "run_times": {"this_property": ["Our DFT code, r²SCAN single point with density of states, 2 runs (36 atoms, 660-point k-mesh for the density of states, spin-polarised): 4.3 min (108 k-points) and 9.0 min (405 k-points) on 16 vCPUs (AMD EPYC)."]}}